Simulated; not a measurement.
{"formula": "LiVTe2", "space_group": "C2/m", "property": "optical response and colour of a metal", "method": {"name": "r²SCAN", "program": "dft", "known_error": "In our tests on 21 metals, its reflectance near 633 nm missed the measured one by 4 percentage points in the median, but by 19 to 28 in copper, TiN and AuAl₂, and in an earlier test by 38 in VN."}, "notes": ["The spectrum is that of independent particles, without local fields or spin–orbit coupling. The free electrons' damping isn't calculated, but taken as 0.1 eV. The transitions between bands are smeared by 0.1 eV, and their lifetimes, which would smooth peaks and dips, are left out.", "A reflectance is a flat surface's at normal incidence, and the colour is that of its mirror reflection in daylight. They and ε are means over polarisations. The film is free-standing and has that mean ε, and the sunlight is AM1.5G. The sphere is far smaller than the wavelength, and a value for a range is a mean over photon energy.", "These are the figures of the magnetic order that is given, and can change much with that order. The plasma energy and colour can be far off if the moments are false.", "The lowest plasmon is taken as the first energy at which ε₁ rises through zero with an ε₂ under 2, or under 5 if that zero is sharp. The strongest peak of energy loss can lie far higher. Over 8 eV ε₁ often grazes zero, so the plasmon can be many eV wide, and another zero could have counted. Its energy hasn't been tested against measurement.", "The remaining notes are on the crystal's structure and ground state.", "r²SCAN can give a metal moments that are too large, or that the real one lacks, and can choose the wrong order."], "structure": {"cell": {"a": 7.21, "b": 3.856, "c": 6.752, "beta": 90.08}, "sites": [["Li", "2a", 0, 0, 0], ["V", "2c", 0, 0, 0.5], ["Te", "4i", 0.3249, 0, 0.7311]], "relaxed_in": "r²SCAN", "starting_structure": "a calculated one from the Alexandria database"}, "values": {"unscreened_plasma_energy_of_free_electrons_eV": 1.76, "least_unscreened_plasma_energy_over_polarisations_eV": 0.99, "polarisation_of_plasmon_and_onset": "in the direction in which the crystal conducts best", "lowest_plasmon_eV": 16.89, "interband_onset_eV": null, "reflectance_percent": {"450 nm": 34, "550 nm": 35, "633 nm": 31, "650 nm": 31}, "permittivity_at_633_nm": {"ε1": 9.2, "ε2": 5.7}, "interband_ε2": {"0.5 eV": 7.9, "0.75 eV": 11, "1 eV": 10, "1.25 eV": 4.6, "1.5 eV": 3.8, "2 eV": 5.7, "3 eV": 8.2, "5 eV": 6.2}, "colour_CIELAB": {"L*": 65, "a*": -2, "b*": 0, "C*": 2}, "sunlight_absorbed_by_an_opaque_piece_percent": 67, "daylight_through_a_10_nm_film_percent": 46, "width_of_hyperbolic_range_eV": 0.0, "absorption_of_a_small_sphere_in_water_um2_per_um3": {"400 to 700 nm": 9.9, "700 to 1350 nm": 4.9}, "mean_interband_ε2_from_800_to_2500_nm": 7.8}, "ground_state": {"method": "r²SCAN", "program": "dft", "energy_above_hull_meV_per_atom": 23, "magnetic_order": "ferromagnetic"}, "notes_on_the_results": {"notes": ["The free electrons' plasma energy is 1.76 eV (2.1 along b, 2.0 at 16° from a and 1.0 at 16° from c). The plasmon is given for light polarised in the direction in which the crystal conducts best. That polarisation's ε₁ first rises through zero at 0.39 eV, but with an ε₂ of 17 that is too damped to count as a plasmon. The lowest zero that is sharp, or has little loss, is the plasmon at 16.89 eV.", "Up to 8 eV, the mean ε₂ of the transitions between bands has local peaks of 13 at 0.8 eV, 10 at 3.8 eV and 8.4 at 7.3 eV. For light polarised in the direction in which the crystal conducts best, the ε₂ of the transitions between bands is already over 1 at 0.3 eV, the lowest energy that is looked at, so no onset is given. A clear window, in which it stays under 1 just above the plasmon, is looked for only where the plasmon lies under 5 eV.", "At 633 nm, depending on the polarisation, the reflectance runs from 29 to 33%, a contrast of 4 points.", "Between 0.5 and 5 eV, a small sphere of it in water absorbs with its most prominent peak at 1.31 eV, where its cross-section for each volume is 7.4 μm² per μm³ and ε is −0.85 + 6.6i for the polarisation that absorbs most. By 5 eV that cross-section has risen further, to 53. The sphere's plasmon needs ε₁ near −3.5 and a small ε₂.", "From 6.76 eV to 7.53 eV, ε₁ is negative for one polarisation and positive for another, and that is the widest of several such stretches. But to count as hyperbolic it has to be larger in size than ε₂ in both, and no such range is 0.05 eV wide. Within that stretch it comes nearest at 7.29 eV, where ε is −1.5 + 6.9i along c and 1.9 + 8.5i along b.", "The remaining notes are on the crystal's structure and ground state.", "The crystal's relaxation began in space group P-3m1 with 4 atoms in the primitive cell, and didn't keep that symmetry."]}, "run_times": {"this_property": ["r²SCAN single point with independent-particle optics (4 atoms, 2,160 k-points, 540-point k-mesh for the optics, 58 bands, k·p interpolation between the k-points, spin-polarised): 52 s on 16 vCPUs (Intel Xeon)."]}}